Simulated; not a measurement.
{"formula": "Mg8PtGa2", "space_group": "C2/m", "property": "orbital make-up of the electronic states", "method": {"name": "r²SCAN, with Löwdin's projections of the states", "program": "our DFT code", "known_error": "In our tests on 61 crystals, our DFT code and VASP agreed within 0.05 eV on a centre and 1 point on a share nine times in ten, but another choice of orbitals often changes a share by 10 to 60% of itself, and typically moves a centre by 0.1 eV, or by 0.3 for an early metal's d and 0.7 for a metal's p."}, "notes": ["Our DFT code projects the states on free atoms' orbitals, made orthogonal by Löwdin's method, and our own script averages over energy, so counts and shares are approximate.", "A shell's centre is the mean energy of the middle 80% of its filled states, over all its element's atoms, and its marks are the means around their 10% and 90% points. Its count includes its share of the bonds, so a formally empty shell has one too.", "Energies are from the Fermi level, and states are counted down to −12 eV, or −17 for Ga 4s and Ga 4p. A shell may have gaps between its marks, so its centre is a mean and needn't be a level. Weight in a distant band can pull a mark far out, and the centre too.", "Densities of states are of both spins, and are converged to about 5%, except beside narrow peaks and in dips. Those at the Fermi level are averaged over about 0.1 eV, so beside a steep edge they take in its tail.", "These states are calculated without spin–orbit coupling, which would split Pt 5d."], "caution": "Some of these results are doubtful; see the notes after them.", "structure": {"cell": {"a": 15.474, "b": 4.566, "c": 6.674, "beta": 114.01}, "sites": [["Mg", "4i", 0.1018, 0, 0.4307], ["Mg", "4i", 0.1603, 0, 0.9289], ["Mg", "4i", 0.3132, 0, 0.7385], ["Mg", "4i", 0.4798, 0, 0.2099], ["Pt", "2a", 0, 0, 0], ["Ga", "4i", 0.3211, 0, 0.3239]], "relaxed_in": "r²SCAN", "starting_structure": "a calculated one from the Alexandria database"}, "values": {"filled_shells": {"Pt 5d": {"electrons_per_atom": 9.5, "centre_eV": -3.56, "lower_mark_eV": -4.2, "upper_mark_eV": -2.5}, "Ga 4s": {"electrons_per_atom": 1.7, "centre_eV": -6.43, "lower_mark_eV": -8.2, "upper_mark_eV": -2.6}, "Ga 4p": {"electrons_per_atom": 3.9, "centre_eV": -2.43, "lower_mark_eV": -4.9, "upper_mark_eV": -0.6}}, "states_at_the_fermi_level_per_eV_per_atom": 0.27, "mean_states_per_eV_per_atom_in_ranges_from_the_fermi_level": {"−1.5 to 0 eV": 0.33, "−0.3 to 0 eV": 0.29, "0 to 0.3 eV": 0.28, "0 to 1.5 eV": 0.31}, "shares_at_the_fermi_level_percent": {"Ga 4p": 36, "Pt 5d": 3, "Ga 4s": 3, "the rest": 59}, "states_at_the_fermi_level_per_eV_per_atom_of_its_element": {"Pt 5d": 0.088, "Ga 4s": 0.04, "Ga 4p": 0.53}}, "ground_state": {"method": "r²SCAN", "program": "our DFT code", "energy_above_hull_meV_per_atom": 23, "magnetic_order": "none"}, "notes_on_the_results": {"notes": ["Within 1.5 eV of the Fermi level the density of states, per eV and atom and averaged over about 0.1 eV, is highest (0.41) at the lower end of that range. Within 1.5 eV of the Fermi level it is lowest (0.27) at +0.10 eV.", "The rest of the states lies in shells that aren't named, such as most elements' outer s, or in no orbital, as between the atoms. At the Fermi level it is so large that the named shells are a poor description. Most metals' empty p shells aren't projected on, so their neighbours' counts and shares take in part of that weight."]}, "run_times": {"this_property": ["Our DFT code, r²SCAN single point with density of states (11 atoms, 384 k-points, 2,475-point k-mesh for the density of states): 45 s on 16 vCPUs (AMD EPYC)."]}}